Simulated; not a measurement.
{"step": "H in the O vacancy + H on a nearby anion → the vacancy + H₂, in a cell of charge +2", "site": "a vacancy of O", "place": "0.1 Å into the amorphous Al₂O₃ from interface 1, bixbyite In₂O₃(001) under amorphous Al₂O₃", "stack": "amorphous Al₂O₃ on bixbyite In₂O₃(001)", "series": ["the reactions of one O vacancy (at O118, a vacancy of O) in a stack of amorphous Al₂O₃ on bixbyite In₂O₃(001), by the reagent", "the step H in the O vacancy + H on a nearby anion → the vacancy + H₂, in a cell of charge +2, at the O vacancy of amorphous Al₂O₃ in a stack of amorphous Al₂O₃ on bixbyite In₂O₃(001), by its depth at interface 1, bixbyite In₂O₃(001) under amorphous Al₂O₃"], "model": "The clean cell has 230 atoms and is 10.2 × 10.2 Å in the plane. It repeats 15 Å of bixbyite In₂O₃ and 12 Å of amorphous Al₂O₃, with no vacuum. The periodic stack has 15 Å of bixbyite In₂O₃(001), at its own lattice, and 12 Å of amorphous Al₂O₃, with two abrupt interfaces and no hydrogen. The glass was melted and quenched between the crystal's faces, with springs to keep the crystal whole, on the learned potential NEP89, and then annealed on the learned potential PET-MAD, while a restraint kept the layers from polarising along the normal. This one was chosen from 8 that r²SCAN relaxed, by their energies, gaps, built-in fields and odd coordinations. r²SCAN aged it by keeping whichever of 140 local disturbances lowered it, and relaxed its atoms and its period. It is one model of many possible local structures. The disorder of so small a cell leaves a built-in field of about 0.5 V/nm in the film, in HSE06, which shifts its levels with depth.", "method": "Plane-wave PAW DFT in our DFT code, with waves that fade out about a cutoff of 510 eV and end at 561, the one k-point (¼, ¼, ¼) and 0.01 eV of Gaussian smearing. A model of springs sketched routes for this step, with its possible partners and the sides from which they meet. A learned potential followed those, and proposed 3 routes. The meta-GGA r²SCAN took a single point at each one's top, and relaxed the ends of each, with all atoms free in a fixed lattice. It ran a climbing-image nudged elastic band of five inner images on 1 of them. The screened hybrid HSE06 then relaxed that route's ends and band again. The values in the double range-separated hybrid HISS are single points on HSE06's structures. A charge's periodic images are removed by this study's own solution of Komsa and Pasquarello's model for layered dielectrics. A band edge is the bulk's in the same functional, lined up by the potential in its layer. Every functional's start, top and end were solved with a search for lower electronic states. This is one step at one site of one model, and another mechanism can be lower. The energies have no vibrations, tunnelling or temperature.", "known_errors": "Against 10 measured activation energies of H₂'s reaction with dangling bonds and of the H's loss, with zero-point terms, HSE06 was 0.35 eV off on average (16% of their size). That missed our marks, but beat predicting no change between like cases. The others' mean misses were: HISS 0.36 eV (17%), r²SCAN 0.39 eV (18%). At the Si and Ge of a channel, its barriers counted from H₂ in the gas were on average 0.33 eV too low (21%), and its energies to free an H atom 0.48 eV too high (18%). Some of the measured barriers count from H₂ dissolved in the oxide, which could move that first error by 0.1 eV (6%) either way. Those are all in Si, SiGe, SiC or SiO₂, and no other material's, passivant's or step's energy was checked. In 162 cases drawn at random, a wider search from another seed found a top over 0.1 eV lower in r²SCAN for 11, by up to 1.05 eV (65% of its barrier). In 124 cases, VASP's r²SCAN barrier on the same structures differed by 0.01 eV on average (0.9%).", "notes": ["In HSE06 and r²SCAN the program warned that an end may lie above its minimum, which would make the barrier from it too low.", "In HSE06 and r²SCAN an atom over 5 Å away moves by over 0.4 Å between the ends, so the energies may include a change in the stack itself.", "In HSE06 the path from the start has to climb at least 0.95 eV out of a well past the top, which is more than its barrier. So no rate is given that way.", "In HSE06 the path passes a well of at least 0.95 eV, so it is more than one step, and only one of its tops was climbed.", "In HSE06 the path dips at least 0.95 eV under its end on that side of the top, so the barrier from that dip is higher.", "In r²SCAN the path from the start has to climb at least 0.84 eV out of a well past the top, which is more than its barrier. So no rate is given that way.", "In r²SCAN the path passes a well of at least 0.84 eV, so it is more than one step, and only one of its tops was climbed.", "In r²SCAN the path dips at least 0.84 eV under its end on that side of the top, so the barrier from that dip is higher.", "In r²SCAN another route's start, with the reactants placed otherwise, lies 1.79 eV under this one's, so the barrier from there is that much higher."], "conventions": "The reaction energy is the end's less the start's. Each is this route's own local minimum, with the reactants or the products side by side, and their lowest form can lie well under it. Atoms keep their numbers in the clean stack, but for added ones and the site's own H, which follow those, and z runs across the layers. Each near atom is given in one periodic image, so a bond may cross the cell's edge. An IAO charge is an atom's charge in our DFT code's intrinsic atomic orbitals. This thin cell's gap is wider than the bulk's, so it can hold a carrier on atoms that it would leave in a thick layer.", "bonds_in_HSE06": {"broken": ["O116–H232", "Al127–O194", "Al130–H231", "Al133–O165", "Al133–O217", "Al153–O215"], "formed": ["O115–Al130", "Al130–O227", "H231–H232"]}, "barrier_eV": {"HSE06": 0.12, "HISS": 0.18, "r²SCAN": 0.1}, "reverse_barrier_eV": {"HSE06": 0.28, "HISS": 0.55, "r²SCAN": 0.27}, "reaction_energy_eV": {"HSE06": -0.15, "HISS": -0.36, "r²SCAN": -0.17}, "agreement_of_the_functionals": {"spread_of_the_barrier": "0.08 eV, or 67% of HSE06's barrier", "all_give_the_reaction_energy_one_sign": true}, "paths": {"HSE06": {"distance_along_it_angstrom": [0.0, 0.4, 1.87, 3.25, 4.79, 5.98, 7.16], "uncorrected_energy_eV": [0.0, 0.12, -0.34, -0.79, -1.09, -0.73, -0.14], "lengths_angstrom": {"In45–H231": [2.57, 2.55, 2.87, 2.49, 2.24, 2.53, 2.54], "In47–H231": [2.6, 2.62, 2.79, 2.33, 2.08, 2.65, 3.1], "O115–Al130": [3.25, 3.23, 3.0, 1.89, 1.88, 1.86, 1.87], "O116–H232": [1.0, 1.19, 2.14, 2.2, 2.32, 2.29, 2.26], "Al127–O194": [1.94, 2.08, 2.87, 2.63, 2.08, 2.66, 2.76], "Al127–H231": [1.74, 1.75, 1.79, 1.69, 1.79, 1.67, 2.0], "Al130–O227": [3.24, 3.22, 3.16, 2.32, 2.07, 2.41, 2.19], "Al130–H231": [1.78, 1.77, 1.76, 3.03, 3.45, 2.78, 2.56], "Al133–O165": [2.04, 2.02, 2.02, 2.09, 2.86, 2.86, 2.88], "Al133–O217": [2.02, 2.0, 2.02, 2.54, 3.11, 3.13, 3.1], "Al153–O215": [1.98, 2.03, 2.5, 2.63, 2.68, 2.6, 2.61], "H231–H232": [2.15, 2.12, 1.58, 1.8, 2.11, 1.45, 0.77]}}, "r²SCAN": {"distance_along_it_angstrom": [0.0, 0.38, 1.74, 2.99, 4.29, 5.25, 6.53], "uncorrected_energy_eV": [0.0, 0.09, -0.28, -0.66, -1.0, -0.8, -0.15], "lengths_angstrom": {"In45–H231": [2.56, 2.55, 2.81, 2.53, 2.28, 2.4, 2.51], "In47–H231": [2.59, 2.62, 2.75, 2.35, 2.11, 2.51, 3.08], "O115–Al130": [3.26, 3.23, 3.03, 1.92, 1.89, 1.87, 1.87], "O116–H232": [1.01, 1.19, 2.09, 2.18, 2.26, 2.27, 2.27], "Al127–O194": [1.96, 2.1, 2.85, 2.68, 2.17, 2.6, 2.76], "Al127–H231": [1.74, 1.75, 1.8, 1.69, 1.76, 1.69, 2.01], "Al130–O227": [3.23, 3.21, 3.15, 2.33, 2.07, 2.21, 2.14], "Al130–H231": [1.78, 1.77, 1.77, 2.97, 3.39, 2.99, 2.58], "Al133–O165": [2.03, 2.02, 2.02, 2.05, 2.66, 2.86, 2.87], "Al133–O217": [2.0, 1.99, 2.02, 2.37, 3.02, 3.12, 3.1], "Al153–O215": [1.97, 2.03, 2.45, 2.6, 2.65, 2.58, 2.6], "H231–H232": [2.16, 2.13, 1.63, 1.77, 2.08, 1.6, 0.77]}}}, "hydrogen's_vibrations_in_r²SCAN": {"moving_atoms_with_all_others_held": ["H231", "H232"], "harmonic_modes_per_cm": {"start": [937, 963, 1041, 1335, 1587, 2741], "top": ["461i", 975, 1036, 1288, 1571, 1586], "end": [295, 593, 727, 847, 1004, 3922]}, "zero_point_energy_to_add_eV": {"barrier": {"H": -0.133, "D": -0.094}, "reverse_barrier": {"H": -0.058, "D": -0.041}, "reaction_energy": {"H": -0.075, "D": -0.053}}}, "electrons_in_HSE06": {"gap of bixbyite In₂O₃, eV": 2.6, "start": {"iao_charges": {"H231": -0.27, "H232": 0.36, "Al127": 1.22, "Al130": 1.29, "In47": 1.24, "In45": 1.26, "O116": -0.74}}, "top": {"iao_charges": {"H231": -0.27, "H232": 0.35, "Al127": 1.23, "Al130": 1.28, "In47": 1.24, "In45": 1.26, "O116": -0.79}}, "end": {"iao_charges": {"H231": 0.04, "H232": 0.08, "Al127": 1.34, "Al130": 1.29, "In47": 1.24, "In45": 1.26, "O116": -0.89}}}, "ends_in_HSE06": {"start": [{"atom": "H231", "bonds_angstrom": {"Al127": 1.735, "Al130": 1.78}, "bond_angles_degrees": [127.5]}, {"atom": "H232", "bonds_angstrom": {"O116": 0.998}}, {"atom": "Al127", "bonds_angstrom": {"O216": 1.728, "H231": 1.735, "O188": 1.747, "O194": 1.945, "O116": 2.116}}, {"atom": "Al130", "bonds_angstrom": {"O176": 1.714, "O190": 1.722, "O113": 1.743, "H231": 1.78}, "bond_angles_degrees": [84.5, 107.0, 111.7, 112.9, 116.2, 121.4]}, {"atom": "In47", "bonds_angstrom": {"O205": 2.047, "O98": 2.062, "O99": 2.111, "O216": 2.12, "O219": 2.302}}, {"atom": "In45", "bonds_angstrom": {"O97": 2.081, "O104": 2.098, "O194": 2.158, "O190": 2.172, "O86": 2.192}}, {"atom": "O116", "bonds_angstrom": {"H232": 0.998, "Al159": 1.843, "Al127": 2.116, "Al153": 2.201}, "bond_angles_degrees": [92.4, 99.8, 99.9, 118.9, 120.0, 125.7]}], "end": [{"atom": "H231", "bonds_angstrom": {"H232": 0.771}}, {"atom": "H232", "bonds_angstrom": {"H231": 0.771}}, {"atom": "Al127", "bonds_angstrom": {"O216": 1.713, "O188": 1.737, "O116": 1.766}, "bond_angles_degrees": [109.9, 114.6, 134.5]}, {"atom": "Al130", "bonds_angstrom": {"O113": 1.77, "O190": 1.789, "O176": 1.812, "O115": 1.865, "O227": 2.193}}, {"atom": "In47", "bonds_angstrom": {"O205": 2.053, "O98": 2.067, "O99": 2.105, "O216": 2.149, "O219": 2.192}}, {"atom": "In45", "bonds_angstrom": {"O194": 2.085, "O97": 2.092, "O104": 2.11, "O190": 2.182, "O86": 2.239}}, {"atom": "O116", "bonds_angstrom": {"Al127": 1.766, "Al159": 1.775, "Al153": 1.83}, "bond_angles_degrees": [107.7, 113.0, 122.9]}]}, "near_atoms_in_HSE06_angstrom": {"start": {"H232": [-0.17, 0.14, 0.14], "O116": [-0.81, 0.28, 0.9], "O219": [0.95, -0.33, -0.93], "H231": [-1.44, -0.97, -1.19], "Al160": [2.05, 0.23, 0.35], "Al127": [-2.48, 0.18, -0.4], "Al153": [-0.15, -1.31, 2.26], "O183": [1.54, -0.61, 1.92], "In47": [-0.25, 1.0, -2.38], "Al159": [-0.63, 1.74, 2.0], "Al130": [-0.93, -2.56, -0.58], "O216": [-1.95, 1.58, -1.26], "O176": [-0.92, -2.46, 1.13], "O171": [2.07, 1.95, 0.76], "O205": [0.77, 2.58, -1.55], "O224": [-1.12, 3.06, 0.95], "O170": [-1.27, -0.46, 3.29], "O113": [0.47, -3.37, -1.22], "O98": [0.59, -0.34, -3.71], "O188": [-3.63, -0.42, 0.77], "O190": [-2.45, -3.1, -1.18], "O230": [-1.99, 2.12, 2.99], "O194": [-4.05, -0.11, -1.51], "O215": [-0.46, -2.84, 3.48], "O99": [-1.39, 1.97, -3.87], "In45": [-3.38, -1.81, -2.66], "Al134": [-1.74, -3.66, 2.3], "O203": [0.94, 4.56, 0.53], "O104": [-1.77, -2.61, -3.74], "O227": [-1.21, 4.51, -1.52], "Al121": [5.0, 0.42, -0.07], "In41": [-0.49, -4.34, -3.01], "Al151": [-3.42, -4.33, -0.33], "O115": [-2.6, -4.76, 1.14], "O86": [-4.1, -0.41, -4.19], "O217": [-4.05, 3.52, 2.54], "Al133": [-4.86, 1.73, 3.02], "O165": [-3.89, 1.82, 4.81], "O97": [-4.63, -3.18, -3.59]}, "top, those over 0.1 Å from the start": {"H232": [0.0, 0.0, 0.0], "O219": [0.89, -0.28, -0.81], "Al127": [-2.38, 0.19, -0.32]}, "end, those over 0.1 Å from the start": {"H232": [-1.04, -0.9, -0.85], "O116": [-0.79, 0.36, 1.02], "O219": [0.91, -0.34, -1.13], "H231": [-1.7, -1.3, -0.83], "Al160": [1.85, 0.22, 0.25], "Al127": [-2.27, 0.41, 0.05], "Al153": [-0.28, -1.12, 1.98], "O183": [1.45, -0.67, 1.8], "Al130": [-1.05, -3.69, -0.23], "O216": [-2.06, 1.47, -1.28], "O176": [-0.84, -2.58, 1.18], "O171": [1.94, 1.94, 0.7], "O170": [-1.34, -0.61, 3.29], "O113": [0.47, -3.6, -1.13], "O98": [0.53, -0.29, -3.81], "O194": [-4.38, -0.27, -1.6], "O215": [-0.52, -3.06, 3.7], "Al134": [-1.71, -3.65, 2.41], "O227": [-1.21, 4.61, -1.39], "Al121": [4.88, 0.39, -0.21], "Al151": [-3.52, -4.28, -0.32], "O115": [-2.24, -4.59, 0.89], "O217": [-3.97, 3.99, 2.13], "Al133": [-5.37, 1.33, 2.85], "O165": [-3.65, 1.68, 5.13]}}, "run_times": ["r²SCAN relaxation in our DFT code (230 atoms): 73 s on 16 vCPUs (AMD EPYC).", "r²SCAN single point with a search for lower states in our DFT code, 4 runs (230 to 231 atoms): 100 to 229 s each on 16 vCPUs (AMD EPYC, Intel Xeon).", "sketches of the reaction's routes from a model of springs: 6 s on 2 vCPUs (AMD EPYC).", "searches for saddles and their ends with a learned potential, and not DFT (231 atoms): 51 s on one shared H100.", "r²SCAN single point in our DFT code, 3 runs (231 atoms): 33 to 34 s each on 16 vCPUs (AMD EPYC).", "r²SCAN relaxation of a reaction's end in our DFT code, 8 runs (231 atoms): 62 to 194 s each on 16 vCPUs (AMD EPYC, Intel Xeon).", "r²SCAN elastic band in our DFT code (231 atoms): 679 s on 16 vCPUs (AMD EPYC).", "HSE06 relaxation in our DFT code (230 atoms): 186 s on 16 vCPUs (AMD EPYC).", "HSE06 single point with a search for lower states in our DFT code (230 atoms): 371 s on 32 vCPUs (AMD EPYC).", "HSE06 relaxation of a reaction's end in our DFT code, 2 runs (231 atoms): 13 to 20 s each on one H200.", "HSE06 elastic band in our DFT code (231 atoms): 101 s on one H200.", "HSE06 single point with a search for lower states in our DFT code, 3 runs (231 atoms): 27 to 29 s each on one H200.", "HISS single point with a search for lower states in our DFT code, 3 runs (231 atoms): 59 to 78 s each on one H200.", "HISS single point with a search for lower states in our DFT code (230 atoms): 462 s on 32 vCPUs (AMD EPYC).", "r²SCAN displacements of hydrogen in our DFT code, 3 runs (231 atoms): 274 to 362 s each on 16 vCPUs (AMD EPYC, Intel Xeon)."]}